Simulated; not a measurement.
{"formula": "Sr6Mg3Zn", "space_group": "P2_1/m", "property": "orbital make-up of the electronic states", "method": {"name": "r²SCAN, with Löwdin's projections of the states", "program": "our DFT code", "known_error": "In our tests on 61 crystals, our DFT code and VASP agreed within 0.05 eV on a centre and 1 point on a share nine times in ten, but another choice of orbitals often changes a share by 10 to 60% of itself, and typically moves a centre by 0.1 eV, or by 0.3 for an early metal's d and 0.7 for a metal's p."}, "notes": ["Our DFT code projects the states on free atoms' orbitals, made orthogonal by Löwdin's method, and our own script averages over energy, so counts and shares are approximate.", "A shell's centre is the mean energy of the middle 80% of its filled states, over all its element's atoms, and its marks are the means around their 10% and 90% points. Its count includes its share of the bonds, so a formally empty shell has one too.", "In our tests against measurement (in arXiv:1505.05245 and arXiv:2007.11150), r²SCAN put the d states of Zn and Cd 1.6 to 3.2 eV too high.", "Energies are from the Fermi level, and states are counted down to −17 eV. A shell may have gaps between its marks, so its centre is a mean and needn't be a level. Weight in a distant band can pull a mark far out, and the centre too.", "Densities of states are of both spins, and are converged to about 5%, except beside narrow peaks and in dips. Those at the Fermi level are averaged over about 0.1 eV, so beside a steep edge they take in its tail.", "The rest of the states lies in shells that aren't named, such as most elements' outer s, or in no orbital, as between the atoms. Most metals' empty p shells aren't projected on, so their neighbours' counts and shares take in part of that weight.", "The empty d shell of Sr is projected on for the shares, and not for the counts.", "The d shell of Sr is wide enough to take in part of the neighbours' states, so its weight at the Fermi level can be too high."], "structure": {"cell": {"a": 10.196, "b": 5.947, "c": 13.723, "beta": 110.88}, "sites": [["Sr", "2e", 0.0123, 0.25, 0.1445], ["Sr", "2e", 0.2669, 0.25, 0.5048], ["Sr", "2e", 0.4847, 0.25, 0.3372], ["Sr", "2e", 0.5892, 0.25, 0.0876], ["Sr", "2e", 0.7193, 0.25, 0.8471], ["Sr", "2e", 0.9696, 0.25, 0.6486], ["Mg", "2e", 0.2049, 0.25, 0.9559], ["Mg", "2e", 0.3368, 0.25, 0.7741], ["Mg", "2e", 0.8385, 0.25, 0.3552], ["Zn", "2e", 0.6268, 0.25, 0.5903]], "relaxed_in": "r²SCAN", "starting_structure": "a calculated one from the Alexandria database"}, "values": {"filled_shells": {"Zn 3d": {"electrons_per_atom": 10.0, "centre_eV": -7.14, "lower_mark_eV": -7.2, "upper_mark_eV": -7.1}}, "states_at_the_fermi_level_per_eV_per_atom": 0.91, "mean_states_per_eV_per_atom_in_ranges_from_the_fermi_level": {"−1.5 to 0 eV": 0.68, "−0.3 to 0 eV": 0.88, "0 to 0.3 eV": 1.07, "0 to 1.5 eV": 0.88}, "shares_at_the_fermi_level_percent": {"Sr 4d": 68, "the rest": 32}, "states_at_the_fermi_level_per_eV_per_atom_of_its_element": {"Sr 4d": 1.03, "Zn 3d": 0.006}}, "ground_state": {"method": "r²SCAN", "program": "our DFT code", "energy_above_hull_meV_per_atom": 56, "magnetic_order": "none"}, "notes_on_the_results": {"notes": ["Within 1.5 eV of the Fermi level the density of states, per eV and atom and averaged over about 0.1 eV, is highest (1.11) at +1.25 eV. Within 1.5 eV of the Fermi level it is lowest (0.46) at −1.35 eV."]}, "run_times": {"this_property": ["Our DFT code, r²SCAN single point with density of states, 2 runs (20 atoms, 72 k-points, 385-point k-mesh for the density of states): 84 s to 2.0 min each on 16 vCPUs.", "Of these, the runs added for the analysis of the shells (methods run: r²SCAN) used 22 vCPU-minutes.", "Of these, the runs added for the analysis of the Fermi level (methods run: r²SCAN) used 32 vCPU-minutes.", "A calculation may also rest on runs that weren't added for it."]}}